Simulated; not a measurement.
{"formula": "Ba3Ti3O8", "space_group": "P-1", "property": "band gap", "method": {"name": "HSE06, without phonons or spin–orbit coupling", "program": "dft", "known_error": "In our tests on seven magnetic oxides of Ti or V, HSE06's gap was 0.9 to 2.2 eV wider than the measured one."}, "notes": ["Those differ slightly, which adds to the error of any difference between the runs, and can by itself fail a check.", "Whether the gap is direct is judged in the zone of the magnetic cell, which is twice as large as the crystal's primitive cell and folds its bands.", "HSE06 can hold up moments and open a false gap in a compound that is really a metal, as many with one d electron or a mixed valence are.", "The remaining notes are on the crystal's structure and ground state.", "r²SCAN+U can choose the wrong magnetic order, or give one to a crystal that really has none.", "A U can give moments to a compound with one d electron that really has none, as it does the metal SrVO₃, and VO₂, whose ions really pair.", "With a U, an order of the d orbitals can distort a crystal far more than it really does."], "caution": "The crystal's structure or ground state is in some doubt; see the notes after the results.", "values": {"band_gap_eV": 0.77, "gap_type": "indirect", "least_direct_gap_eV": 0.97, "sizes_of_the_largest_moments_within_atomic_spheres_μB": {"Ti": 0.66}}, "structure": {"cell": {"a": 5.642, "b": 5.744, "c": 6.998, "alpha": 87.88, "beta": 89.24, "gamma": 61.1}, "sites": [["Ba", "1a", 0, 0, 0], ["Ba", "2i", 0.3364, 0.3288, 0.6694], ["Ti", "1b", 0, 0, 0.5], ["Ti", "2i", 0.3194, 0.3631, 0.1847], ["O", "1c", 0, 0.5, 0], ["O", "1e", 0.5, 0.5, 0], ["O", "2i", 0.1682, 0.6586, 0.335], ["O", "2i", 0.1685, 0.161, 0.3252], ["O", "2i", 0.3476, 0.8353, 0.6795]], "relaxed_in": "r²SCAN+U (U = 1.4 eV on Ti)", "starting_structure": "a calculated one from the Materials Project"}, "ground_state": {"method": "r²SCAN+U", "program": "dft", "energy_above_hull_meV_per_atom": 23, "band_gap_eV": 0.36, "magnetic_order": "antiferromagnetic"}, "notes_on_the_results": {"notes": ["The remaining notes are on the crystal's structure and ground state.", "The crystal's relaxation began in space group C2/m with 14 atoms in the primitive cell, and didn't keep that symmetry.", "The lowest calculated mixture of competing phases rests on the fitted energy of Ti, with which that metal's compounds are usually off by 0.1 eV for each of its atoms, and seldom by over 0.3. Alloys and other metal-rich compounds of Ti are left out in r²SCAN+U, and one of them might lower the mixture."]}, "run_times": {"this_property": ["HSE06 single point with band energies (28 atoms, 24 k-points, bands at 7 k-points, spin-polarised): 2.2 min on 16 vCPUs (AMD EPYC).", "PBEsol+U single point, 2 runs (28 atoms, 8 k-points, spin-polarised): 12 to 16 s each on 4 vCPUs (AMD EPYC).", "PBEsol+U search for the lowest filling of the orbitals (28 atoms, 8 k-points, spin-polarised, light settings): 3.8 min on 4 vCPUs (AMD EPYC).", "HSE06 single point with band energies (28 atoms, 24 k-points, bands at 7 k-points, spin-polarised): 15 min on 16 vCPUs (AMD EPYC).", "Together these used 4.8 vCPU-hours."]}}